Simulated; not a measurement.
{"formula": "Li3CeBi2", "space_group": "P-3m1", "property": "magnetic ground state among collinear orders", "method": {"name": "r²SCAN", "program": "dft", "known_error": "On compounds of Ce, Yb and the actinides in our tests, it told rightly whether a magnet has a net moment or is an antiferromagnet in 29 of 41, and gave moments to 30 of 43 that have no magnetic order."}, "notes": ["The moments are spins alone, and a site's is that within a sphere whose radius is about 0.4 of its atom's shortest bond.", "The values with spin–orbit coupling rest on a further run, with no atom moved and the spins started along c. All the others leave it out.", "r²SCAN leaves the 4f electron of trivalent Ce at the Fermi level, which can make an insulator a metal. A partly filled 4f shell has several states in r²SCAN, and a calculation can end in one that is up to 0.1 eV per atom above the lowest.", "The ground state's two gaps alone don't show whether spin–orbit coupling has inverted the bands.", "In our tests on intermetallic compounds and pnictides of trivalent Ce, HSE06 narrowed the gap in over a third, and widened it in most others. So the gap in r²SCAN can be too wide as well as too narrow.", "With spin–orbit coupling a gap in r²SCAN is usually too narrow, unless the bands are inverted, so it needn't be nearer the real one than the gap without.", "The nearest spins form triangles, whose three spins can't all be opposed. So a non-collinear order, which this search leaves out, may be lower.", "The moment on Ce is the spin alone, without the orbital moment, which opposes the spin and is usually larger."], "caution": "Some of these results are doubtful; see the notes after them.", "structure": {"cell": {"a": 4.716, "c": 7.541}, "sites": [["Li", "1a", 0, 0, 0], ["Li", "2d", "1/3", "2/3", 0.1429], ["Ce", "1b", 0, 0, 0.5], ["Bi", "2d", "1/3", "2/3", 0.754]], "relaxed_in": "r²SCAN", "starting_structure": "a measured one from the Crystallography Open Database"}, "values": {"magnetic_order": "antiferromagnetic", "kind_of_order_is_decided_in_this_method": true, "net_moment_μB_per_formula_unit": 0.0, "site_moments_μB": {"Ce": [1.08, -1.08]}, "with_spin_orbit": {"sizes_of_spin_moments_μB": {"Ce": 1.08}}, "without_it_on_the_same_k_points": {"sizes_of_spin_moments_μB": {"Ce": 1.08}}, "list_of_orders": [{"order": "the ground state's order (spins opposed in 2/3 of the Ce–Ce pairs at 4.72 Å and none at 7.54 Å)", "energy_meV_per_magnetic_atom": -3.8}, {"order": "spins opposed in 2/3 of the Ce–Ce pairs at 4.72 Å and all at 7.54 Å", "energy_meV_per_magnetic_atom": -3.4}, {"order": "spins opposed in none of the Ce–Ce pairs at 4.72 Å and all at 7.54 Å", "energy_meV_per_magnetic_atom": -1.9}, {"order": "parallel spins", "energy_meV_per_magnetic_atom": 0}]}, "ground_state": {"method": "r²SCAN", "program": "dft", "energy_above_hull_meV_per_atom": 0}, "notes_on_the_results": {"notes": ["By their coarse meshes of k-points, the list's energies can be several meV off.", "Spins are opposed in 2/3 of the Ce–Ce pairs at 4.72 Å. The spins form alternating (100) layers, 4.1 Å apart.", "This is the lowest state found from five collinear starts. The list's distances and energies, per Ce, are from rougher runs with fewer k-points, on the structure relaxed from parallel spins. With the full k-points, and relaxed only where that promised a gain, this state lies 4.0 meV per Ce below parallel spins. Relaxing this order promised next to no gain, so its structure is the one to which the parallel start relaxed. The list leaves out the state without moments, which lies at +642."]}}